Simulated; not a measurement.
{"material": "amorphous Ba₀.₉Ga₀.₁O₁.₀₅ on 4H-SiC", "family": "amorphous insulators on GaN and silicon carbide", "design": {"channel": "4H-SiC", "host": "Ba", "guest": "Ga", "share": 0.1, "nitrogen": 0}, "what": "one cell of amorphous Ba₀.₉Ga₀.₁O₁.₀₅", "formula": "Ba41Ga4O47", "method": "Quenched from the melt with the learned potential PET-MAD, which also gave the vibrations, and relaxed with its cell in r²SCAN (our DFT code). The gap with vibrations is from one snapshot, so its difference from the gap at rest is noisy. A gap is at Γ. It passes over one filled level for every 20 anions, and up to as many empty ones that are spread over fewer than ten atoms. Our DFT code is version 0.2.0, and VASP is version 6.6.1, in our patched build r10. PET-MAD gives forces in two ways, as the gradient of its energy and by a quicker direct prediction, which needn't agree with it. This cell was quenched with the gradient, and the glasses in the method's own check against measurements with the direct forces. The optical permittivity is from r²SCAN in VASP.", "check_against_measurements": {"summary": "Barriers for holes were compared with 18 photoemission values from three groups, mostly of simple oxides on GaN. A change of insulator within one group's values was 0.63 eV off, against 1.03 eV for predicting no change, but among the metal oxides alone it was hardly better than predicting no change. Barriers for electrons failed the same check (1.6 eV off, no better than no change), and oxynitrides, the interface's own dipole and the other properties are unchecked.", "properties": {"barrier for holes": {"bar": "missed, with an error in a change of 0.63 eV, where 0.5 was allowed and predicting no change gives 1.03", "least_change_taken_as_resolved": "0.65 eV"}}, "failed": {"barrier for electrons": "an error in a change of 1.63 eV, against a bar of 0.50 and 1.60 for predicting no change"}}, "known_limit": "Against 12 measured cases on GaN and SiC, ten of this method's conduction edges were within about 0.8 eV, as often high as low. MgO's was about 3 eV too low, and that of an oxide of Al and Ti 1.5 eV too high. So a change in the barrier for electrons between insulators was no better than predicting none.", "caveats": ["By our own rule, a cell is partly crystallised if its cations' strongest Bragg peak is over half a perfect crystal's. Glassy ones have 0.15 to 0.4 of it, and some lie between.", "The hybrid's gaps of these glasses can miss those of real films by about 2 eV either way. Silica's is 9.9 eV against a measured 8.9 (Afanas'ev and Stesmans, 2000), and MgO's barriers on GaN are 2.3 eV for holes and 0.1 for electrons, against a measured 1.2 and 2.8 (Supardan and colleagues, 2019)."], "quench_ps": 13.8, "partly_crystallised": false, "density_g_cm3": 5.333, "optical_permittivity_zz": 3.675, "gap_ev": {"r2scan": 2.667, "hse06": 3.541, "dielectric_dependent_pbe0": 4.443, "dielectric_dependent_pbe0_with_vibrations": 4.368}, "cations": {"Ba": {"anions_around": 5.146, "median_bond_angstrom": 2.685}, "Ga": {"anions_around": 3.75, "median_bond_angstrom": 1.854}}, "largest_force_left_ev_angstrom": 0.042, "structure_from_learned_potential": {"lattice_angstrom": [[12.878, 0.0, 0.0], [0.0, 12.878, 0.0], [0.0, 0.0, 12.878]], "sites_fractional": [["Ba", 0.7844, 0.8195, 0.4788], ["Ba", 0.8292, 0.7613, 0.0798], ["O", 0.5898, 0.8744, 0.2881], ["O", 0.6349, 0.8151, 0.6129], ["Ba", 0.2979, 0.7447, 0.7193], ["Ga", 0.813, 0.0658, 0.7756], ["Ba", 0.1875, 0.2523, 0.3654], ["O", 0.8525, 0.1758, 0.2865], ["Ba", 0.5232, 0.804, 0.1183], ["Ba", 0.2158, 0.2218, 0.032], ["O", 0.697, 0.905, 0.0627], ["O", 0.9506, 0.445, 0.7545], ["Ba", 0.7084, 0.5628, 0.2436], ["Ba", 0.5836, 0.6168, 0.6224], ["Ga", 0.3759, 0.4185, 0.9923], ["O", 0.9139, 0.9734, 0.4866], ["O", 0.6506, 0.352, 0.9025], ["Ba", 0.5948, 0.3384, 0.0827], ["O", 0.1749, 0.6176, 0.1983], ["O", 0.9428, 0.0272, 0.81], ["Ba", 0.0173, 0.6585, 0.7653], ["O", 0.0289, 0.2511, 0.4704], ["O", 0.2072, 0.9226, 0.6446], ["O", 0.8943, 0.7621, 0.6416], ["O", 0.8937, 0.5453, 0.1929], ["O", 0.0549, 0.0242, 0.1214], ["O", 0.4506, 0.9858, 0.0735], ["O", 0.6624, 0.1557, 0.1546], ["Ba", 0.9992, 0.2449, 0.7956], ["O", 0.4537, 0.9533, 0.4785], ["Ba", 0.175, 0.4444, 0.8351], ["Ba", 0.7503, 0.7893, 0.7861], ["Ba", 0.4923, 0.0552, 0.313], ["Ba", 0.2562, 0.9834, 0.1556], ["Ba", 0.9519, 0.1839, 0.1131], ["Ba", 0.566, 0.0006, 0.6328], ["O", 0.4433, 0.077, 0.7721], ["O", 0.1863, 0.5683, 0.674], ["O", 0.3936, 0.6385, 0.5756], ["Ba", 0.8146, 0.525, 0.9306], ["O", 0.1898, 0.2947, 0.7219], ["Ba", 0.845, 0.5652, 0.5625], ["Ba", 0.3745, 0.9389, 0.9035], ["O", 0.8935, 0.702, 0.9091], ["O", 0.684, 0.6289, 0.0557], ["O", 0.5495, 0.3916, 0.6412], ["Ga", 0.7152, 0.2175, 0.2736], ["O", 0.704, 0.3625, 0.2635], ["O", 0.3805, 0.4595, 0.8533], ["Ba", 0.0573, 0.46, 0.1014], ["Ba", 0.5082, 0.7661, 0.4283], ["O", 0.8126, 0.1844, 0.7052], ["O", 0.1577, 0.7618, 0.8696], ["O", 0.0808, 0.3039, 0.2088], ["O", 0.3575, 0.679, 0.3193], ["O", 0.0017, 0.5463, 0.4518], ["O", 0.8829, 0.8289, 0.2758], ["Ba", 0.0636, 0.9281, 0.9415], ["O", 0.2098, 0.057, 0.9157], ["Ba", 0.0155, 0.9634, 0.3133], ["Ba", 0.0655, 0.404, 0.5827], ["O", 0.3053, 0.7992, 0.1254], ["Ba", 0.2691, 0.9351, 0.4603], ["Ba", 0.2553, 0.1018, 0.7264], ["Ba", 0.0027, 0.6699, 0.2996], ["O", 0.2827, 0.0775, 0.322], ["Ba", 0.3273, 0.4963, 0.2407], ["O", 0.7003, 0.9941, 0.8025], ["O", 0.6446, 0.1698, 0.3914], ["Ga", 0.2511, 0.7355, 0.2411], ["Ba", 0.6144, 0.0573, 0.988], ["O", 0.2707, 0.4309, 0.4353], ["Ba", 0.8564, 0.1644, 0.498], ["O", 0.2413, 0.4368, 0.037], ["Ba", 0.6185, 0.3616, 0.4582], ["O", 0.4115, 0.2797, 0.0009], ["O", 0.4576, 0.4977, 0.0806], ["O", 0.1657, 0.8222, 0.3186], ["O", 0.0431, 0.3021, 0.968], ["Ba", 0.2183, 0.616, 0.4736], ["Ba", 0.4892, 0.2788, 0.8098], ["Ba", 0.9144, 0.3785, 0.3394], ["Ba", 0.3554, 0.4447, 0.6228], ["O", 0.6898, 0.6207, 0.4453], ["Ba", 0.7393, 0.3727, 0.7241], ["Ba", 0.2682, 0.664, 0.9923], ["O", 0.7979, 0.376, 0.5148], ["O", 0.4219, 0.7419, 0.8888], ["Ba", 0.5451, 0.5878, 0.9113], ["Ba", 0.7447, 0.9724, 0.239], ["O", 0.7069, 0.5861, 0.7769], ["Ba", 0.0096, 0.9214, 0.6431]]}, "structure_after_r2scan": {"lattice_angstrom": [[13.05, 0.452, 0.257], [0.452, 11.952, -0.322], [0.257, -0.322, 13.33]], "sites_fractional": [["Ba", 0.743, 0.8074, 0.4819], ["Ba", 0.8341, 0.7373, 0.066], ["O", 0.6215, 0.8301, 0.3063], ["O", 0.6153, 0.8245, 0.6247], ["Ba", 0.2813, 0.731, 0.7279], ["Ga", 0.8065, 0.074, 0.8054], ["Ba", 0.1757, 0.2671, 0.3416], ["O", 0.8688, 0.1819, 0.2876], ["Ba", 0.5364, 0.7897, 0.1312], ["Ba", 0.1825, 0.2185, 0.0116], ["O", 0.6947, 0.8877, 0.0737], ["O", 0.9417, 0.4419, 0.7274], ["Ba", 0.701, 0.5989, 0.257], ["Ba", 0.5647, 0.6253, 0.6459], ["Ga", 0.3824, 0.3969, 0.006], ["O", 0.8973, 0.9246, 0.4187], ["O", 0.6748, 0.3447, 0.8944], ["Ba", 0.623, 0.37, 0.0803], ["O", 0.1717, 0.631, 0.2191], ["O", 0.9052, 0.069, 0.8958], ["Ba", 0.0184, 0.6702, 0.7519], ["O", 0.0687, 0.1623, 0.4677], ["O", 0.168, 0.8779, 0.6275], ["O", 0.8737, 0.7816, 0.6438], ["O", 0.8889, 0.5948, 0.2281], ["O", 0.0788, 0.0811, 0.101], ["O", 0.4643, 0.9814, 0.0916], ["O", 0.7093, 0.1687, 0.1458], ["Ba", 0.9884, 0.2471, 0.799], ["O", 0.4363, 0.9711, 0.4796], ["Ba", 0.1831, 0.4513, 0.8419], ["Ba", 0.7378, 0.7984, 0.7874], ["Ba", 0.4969, 0.0554, 0.3206], ["Ba", 0.2784, 0.9964, 0.1488], ["Ba", 0.9195, 0.2146, 0.0926], ["Ba", 0.5519, 0.0224, 0.6249], ["O", 0.4219, 0.0718, 0.7584], ["O", 0.1864, 0.5389, 0.6696], ["O", 0.3863, 0.6238, 0.5776], ["Ba", 0.8292, 0.502, 0.9002], ["O", 0.1707, 0.2692, 0.7409], ["Ba", 0.8476, 0.5596, 0.5837], ["Ba", 0.4094, 0.9415, 0.9057], ["O", 0.8836, 0.7015, 0.8868], ["O", 0.6842, 0.588, 0.0558], ["O", 0.5533, 0.37, 0.6424], ["Ga", 0.7311, 0.2294, 0.2723], ["O", 0.7122, 0.3846, 0.2685], ["O", 0.3815, 0.4404, 0.8718], ["Ba", 0.057, 0.5007, 0.109], ["Ba", 0.4804, 0.7589, 0.4417], ["O", 0.8487, 0.128, 0.6871], ["O", 0.152, 0.7018, 0.8833], ["O", 0.0508, 0.3364, 0.2055], ["O", 0.3467, 0.6756, 0.3369], ["O", 0.0109, 0.5383, 0.4712], ["O", 0.9431, 0.8728, 0.1707], ["Ba", 0.0502, 0.922, 0.9735], ["O", 0.2202, 0.0167, 0.9117], ["Ba", 0.0273, 0.0246, 0.2805], ["Ba", 0.0818, 0.3752, 0.5841], ["O", 0.3237, 0.7927, 0.1447], ["Ba", 0.2415, 0.9883, 0.4614], ["Ba", 0.2367, 0.0656, 0.7306], ["Ba", 0.9979, 0.738, 0.3107], ["O", 0.3021, 0.1024, 0.309], ["Ba", 0.327, 0.4874, 0.2445], ["O", 0.6799, 0.0292, 0.8141], ["O", 0.6538, 0.1719, 0.3744], ["Ga", 0.2534, 0.7476, 0.2559], ["Ba", 0.6189, 0.0674, 0.0131], ["O", 0.2697, 0.4178, 0.4338], ["Ba", 0.8633, 0.1578, 0.4819], ["O", 0.2467, 0.4218, 0.053], ["Ba", 0.6236, 0.3875, 0.4561], ["O", 0.453, 0.2592, 0.0078], ["O", 0.45, 0.5027, 0.0821], ["O", 0.1719, 0.8629, 0.3217], ["O", 0.018, 0.3458, 0.9633], ["Ba", 0.2001, 0.6207, 0.4815], ["Ba", 0.5015, 0.2585, 0.8177], ["Ba", 0.9135, 0.4152, 0.3376], ["Ba", 0.3579, 0.4214, 0.6042], ["O", 0.6706, 0.6064, 0.4673], ["Ba", 0.7315, 0.3453, 0.707], ["Ba", 0.2901, 0.6562, 0.0032], ["O", 0.8016, 0.3615, 0.5139], ["O", 0.4258, 0.7321, 0.8719], ["Ba", 0.5538, 0.5658, 0.9073], ["Ba", 0.7654, 0.9639, 0.2398], ["O", 0.7052, 0.5733, 0.766], ["Ba", 0.9818, 0.9325, 0.5926]]}, "run_times": ["r²SCAN and HSE06 on the channel's crystal in our DFT code (8 atoms): 8 s on 16 vCPUs (Intel Xeon).", "melt and quench of the insulator on the channel with PET-MAD, 10 runs (264 atoms): 776 to 1,797 s each on 16 vCPUs (AMD EPYC, Intel Xeon).", "r²SCAN relaxation of the stack in our DFT code, 10 runs (360 atoms): 329 to 662 s each on 16 vCPUs (Intel Xeon).", "melt, quench and vibrations of the glass with PET-MAD, on its energy's gradient, 6 runs (92 atoms): 2,334 to 3,340 s each on 4 vCPUs (AMD EPYC).", "r²SCAN relaxation of the glass in our DFT code, 6 runs (92 atoms): 345 to 760 s each on 16 vCPUs (AMD EPYC, Intel Xeon).", "levels of the glass in our DFT code, once with HSE06 and twice with dielectric-dependent PBE0, 6 runs (92 atoms): 337 to 489 s each on 16 vCPUs (AMD EPYC)."]}